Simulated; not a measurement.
{"formula": "Cs3Ca2PaSe6", "space_group": "C2/m", "property": "orbital make-up of the electronic states", "method": {"name": "r²SCAN+rVV10, with Löwdin's projections of the states", "program": "our DFT code", "known_error": "In our tests on 61 crystals, our DFT code and VASP agreed within 0.05 eV on a centre and 1 point on a share nine times in ten, but another choice of orbitals often changes a share by 10 to 60% of itself, and typically moves a centre by 0.1 eV, or by 0.3 for an early metal's d and 0.7 for a metal's p."}, "notes": ["Our DFT code projects the states on free atoms' orbitals, made orthogonal by Löwdin's method, and our own script averages over energy, so counts and shares are approximate.", "A shell's centre is the mean energy of the middle 80% of its filled states, over all its element's atoms, and its marks are the means around their 10% and 90% points. Its count includes its share of the bonds, so a formally empty shell has one too.", "Energies are from the valence-band top, and states are counted down to −12 eV, or −17 for Cs 5p, Pa 6d and Se 4p. A shell may have gaps between its marks, so its centre is a mean and needn't be a level. Weight in a distant band can pull a mark far out, and the centre too.", "In reality the 5f states of Pa are much changed by spin–orbit coupling and by correlation, which are left out, so their figures are only a rough guide.", "The shares of the highest filled and the lowest empty state are means over any states that are degenerate with them. Those within 0.3 eV can differ, since a flatter band nearby can outweigh that state.", "The rest of the states lies in shells that aren't named, such as most elements' outer s, or in no orbital, as between the atoms. Most metals' empty p shells aren't projected on, so their neighbours' counts and shares take in part of that weight.", "The empty d shell of Ca is projected on for the shares, and not for the counts.", "The empty d shell of Cs isn't projected on, so the other atoms' shares take in part of that weight.", "The d shells of Ca and Pa are wide enough to take in part of the neighbours' states, so their weight in the filled states can be too high.", "These states are calculated without spin–orbit coupling, which would split Cs 5p and Se 4p.", "The remaining notes are on the crystal's structure and ground state.", "Few compounds of Pa have been made, so a missing competing phase is likelier than usual.", "The gap in r²SCAN+rVV10 is typically 20 to 30% too narrow, by our tests.", "With spin–orbit coupling a gap in r²SCAN+rVV10 is usually too narrow, so it needn't be nearer the real one than the gap without."], "structure": {"cell": {"a": 7.415, "b": 12.826, "c": 8.637, "beta": 106.48}, "sites": [["Cs", "2a", 0, 0, 0], ["Cs", "4g", 0, 0.3254, 0], ["Ca", "4h", 0, 0.166, 0.5], ["Pa", "2d", 0, 0.5, 0.5], ["Se", "4i", 0.2503, 0, 0.6903], ["Se", "8j", 0.2191, 0.3429, 0.6864]], "relaxed_in": "r²SCAN+rVV10", "starting_structure": "a calculated one from the Alexandria database"}, "values": {"filled_shells": {"Cs 5p": {"electrons_per_atom": 6.0, "centre_eV": -7.93, "lower_mark_eV": -8.4, "upper_mark_eV": -7.7}, "Pa 6d": {"electrons_per_atom": 2.8, "centre_eV": null, "lower_mark_eV": null, "upper_mark_eV": -1.2}, "Pa 5f": {"electrons_per_atom": 1.7, "centre_eV": -0.56, "lower_mark_eV": -1.9, "upper_mark_eV": -0.2}, "Se 4p": {"electrons_per_atom": 5.0, "centre_eV": -1.03, "lower_mark_eV": -2.1, "upper_mark_eV": -0.2}}, "shares_within_0.3_eV_of_the_valence_band_top_percent": {"Se 4p": 86, "Pa 5f": 6, "Ca 3d": 4, "the rest": 3}, "shares_within_0.3_eV_of_the_conduction_band_bottom_percent": {"Pa 5f": 93, "Se 4p": 4, "Ca 3d": 1, "the rest": 2}, "shares_of_the_highest_filled_state_percent": {"Se 4p": 93, "Ca 3d": 3, "the rest": 4}, "shares_of_the_lowest_empty_state_percent": {"Pa 5f": 97, "Ca 3d": 1, "the rest": 1}}, "ground_state": {"method": "r²SCAN+rVV10", "program": "our DFT code", "energy_above_hull_meV_per_atom": 0, "magnetic_order": "none"}, "notes_on_the_results": {"notes": ["Part of Pa 6d lies far down, among the s bands, which pull its lower mark down to −11.3 eV, and can pull its centre too, which comes out at −3.15 eV, so neither is given as a value.", "The highest energy at which Cs 5p holds most of the states is −7.61 eV, and the next band begins 5.00 eV above that."]}, "run_times": {"this_property": ["Our DFT code, r²SCAN+rVV10 single point with density of states, 2 runs (12 atoms, 48 k-points, 567-point k-mesh for the density of states): 45 to 70 s each on 16 vCPUs.", "Of these, the runs added for the analysis of the shells (methods run: r²SCAN+rVV10) used 12 vCPU-minutes.", "Of these, the runs added for the analysis of the band edges (methods run: r²SCAN+rVV10) used 19 vCPU-minutes.", "A calculation may also rest on runs that weren't added for it."]}}